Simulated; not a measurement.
{"formula": "C8H7CuF3N4O4S", "space_group": "Cc", "property": "magnetic ground state among collinear orders", "method": {"name": "r²SCAN+rVV10", "program": "dft", "known_error": "On insulators without a U in our tests, it told rightly whether a magnet has a net moment or is an antiferromagnet in 124 of 135, missed measured ordered moments by 0.4 μB on average, and gave an order to 9 of 22 that really have none. Its competing phases and elements may have used any of our builds. Put on one zero, their energies agreed within 0.13 meV per atom in nine of ten, but about one magnetic run in fifty ended in another state."}, "notes": ["The moments are spins alone, and a site's is that within a sphere whose radius is about 0.4 of its atom's shortest bond.", "A label such as N2 counts that element's sites, in the structure's order.", "r²SCAN binds monovalent Cu in oxides too weakly against divalent Cu and the metal, by about 0.1 eV for each Cu atom in our test against measurement. So it makes Cu₂O unstable against CuO and Cu, though the real one is stable.", "Without a U, the gap in r²SCAN+rVV10 of a compound with moments on an open d shell can be several times too narrow."], "caution": "Some of these results are doubtful; see the notes after them.", "values": {"magnetic_order": "antiferromagnetic", "kind_of_order_is_decided_in_this_method": true, "net_moment_μB_per_formula_unit": 0.0, "site_moments_μB": {"Cu": [0.64, -0.64], "N2": [0.04, -0.04]}, "list_of_orders": [{"order": "spins opposed in all of the Cu–Cu pairs at 3.33 Å and none at 9.34 Å", "energy_meV_per_magnetic_atom": -51}, {"order": "spins opposed in all of the Cu–Cu pairs at 3.33 Å and half at 9.34 Å", "energy_meV_per_magnetic_atom": -51}, {"order": "the ground state's order (spins opposed in all of the Cu–Cu pairs at 3.33 Å and all at 9.34 Å)", "energy_meV_per_magnetic_atom": -51}, {"order": "spins opposed in half of the Cu–Cu pairs at 3.33 Å and all at 9.34 Å", "energy_meV_per_magnetic_atom": -26}, {"order": "parallel spins", "energy_meV_per_magnetic_atom": 0}]}, "structure": {"cell": {"a": 13.041, "b": 13.958, "c": 6.688, "beta": 109.03}, "sites": [["Cu", "4a", -0.0056, 0.0034, -0.0086], ["C", "4a", 0.088, 0.2036, 0.1583], ["C", "4a", 0.1021, 0.4183, 0.369], ["C", "4a", 0.1105, 0.1874, 0.4923], ["C", "4a", 0.1441, 0.4896, 0.8923], ["C", "4a", 0.1733, 0.3429, 0.3824], ["C", "4a", 0.254, 0.4776, 0.9278], ["C", "4a", 0.2828, 0.3601, 0.4178], ["C", "4a", 0.3222, 0.0897, 0.0909], ["O", "4a", -0.0016, 0.065, 0.7408], ["O", "4a", 0.2491, 0.2581, 0.9553], ["O", "4a", 0.3718, 0.1828, 0.7934], ["O", "4a", 0.4416, 0.2412, 0.1597], ["N", "4a", 0.0469, 0.1211, 0.1839], ["N", "4a", 0.0596, 0.1113, 0.3938], ["N", "4a", 0.1303, 0.2474, 0.3491], ["N", "4a", 0.3221, 0.4494, 0.44], ["H", "4a", 0.0168, 0.4037, 0.3392], ["H", "4a", 0.0907, 0.2328, 0.0112], ["H", "4a", 0.0925, 0.4276, 0.8808], ["H", "4a", 0.1343, 0.2021, 0.6593], ["H", "4a", 0.2886, 0.4064, 0.9465], ["H", "4a", 0.3391, 0.3016, 0.4277], ["H", "4a", 0.4677, 0.3711, 0.2144], ["S", "4a", 0.3494, 0.2054, 0.9863], ["F", "4a", 0.2323, 0.0498, 0.9611], ["F", "4a", 0.3094, 0.103, 0.2796], ["F", "4a", 0.4051, 0.0292, 0.1158]], "relaxed_in": "r²SCAN+rVV10", "starting_structure": "a measured one from the Crystallography Open Database"}, "ground_state": {"method": "r²SCAN+rVV10", "program": "dft", "energy_above_hull_meV_per_atom": 299}, "notes_on_the_results": {"notes": ["By their coarse meshes of k-points, the list's energies can be several meV off.", "Spins are opposed in all of the Cu–Cu pairs at 3.35 Å. The spins form alternating (001) layers, 3.2 Å apart.", "This is the lowest state found from ten collinear starts. The list's distances and energies, per Cu, are from rougher runs with fewer k-points, on the structure relaxed from parallel spins. With the two compared states relaxed and with the full k-points, this state lies 58 meV per Cu below parallel spins. The order that is lowest in the list has no final run to set against this one, so the pattern of the opposed spins is in doubt. The list leaves out further states, from −26 up."]}}